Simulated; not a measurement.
{"series": "V adatoms on faces of Ni", "what_changes": "the face", "about": "These values are gathered from the members' own records, and the series may have further members that aren't given here. A pair of members is compared in the methods that have both. The methods disagree on it if two put it in opposite orders, each by more than any stated margin, and it's otherwise too close to tell if one is within that margin. Signs are counted likewise. A percentage is null where the mean size is within the margin. Agreement between methods doesn't show that they're right.", "quantities": [{"quantity": "barrier for hopping, in the easiest direction, in eV", "methods_and_checks": ["Plane-wave PAW in the DFT code. Sites and paths were searched on a learned potential that was corrected to each member's first method, and were converged in every semilocal one, while any hybrid's values are single points. A barrier for hopping is the highest saddle on the lowest route that was found from the adatom's lowest site to a copy of it, less that site's energy. On flat faces, mostly of metals, r²SCAN+rVV10's barriers have a median error of 26% against 87 measurements, which misses our mark of 20%."], "members": [{"member": "Ni(100)", "note": "Its own record lists a doubt.", "RPBE": 0.663, "r²SCAN+rVV10": 0.55}, {"member": "Ni(111)", "note": "Its own record lists a doubt.", "RPBE": 0.078, "r²SCAN+rVV10": 0.075}], "agreement": {"margin": 0.02, "r²SCAN+rVV10 against RPBE": {"on_each_member's_sign": {"agree": 2, "disagree": 0}, "on_each_pair's_order": {"agree": 1, "disagree": 0}, "mean_difference": -0.058, "mean_absolute_difference_as_percent_of_the_mean_size": 15.7, "mean_absolute_difference_in_changes_between_members_as_percent_of_their_mean_size": 18.8}}}, {"quantity": "adsorption energy, in eV", "methods_and_checks": ["Plane-wave PAW in the DFT code. Sites and paths were searched on a learned potential that was corrected to each member's first method, and were converged in every semilocal one, while any hybrid's values are single points. An adsorption energy is from the clean slab and the free atom, and is negative where the atom binds. Against 26 measured adsorption energies of metal atoms, nearly all on metals, r²SCAN+rVV10's median error is 26% (0.53 eV; always guessing the measured median gives 15%), and it binds too strongly in 21. That misses our mark of 10%."], "members": [{"member": "Ni(100)", "note": "Its own record lists a doubt.", "RPBE": -4.089, "r²SCAN+rVV10": -4.314}, {"member": "Ni(111)", "note": "Its own record lists a doubt.", "RPBE": -3.605, "r²SCAN+rVV10": -3.801}], "agreement": {"margin": 0.02, "r²SCAN+rVV10 against RPBE": {"on_each_member's_sign": {"agree": 2, "disagree": 0}, "on_each_pair's_order": {"agree": 1, "disagree": 0}, "mean_difference": -0.21, "mean_absolute_difference_as_percent_of_the_mean_size": 5.5, "mean_absolute_difference_in_changes_between_members_as_percent_of_their_mean_size": 6.0}}}]}